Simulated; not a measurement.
{"formula": "BaBSe3", "space_group": "P2_1/c", "property": "refractive index and optical absorption", "method": {"name": "r²SCAN+rVV10 by independent particles, moved to HSE06's gap, without excitons, local fields, phonons or spin–orbit coupling", "program": "dft", "known_error": "In our tests on 54 crystals with direct gaps over 1.2 eV, it missed the refractive index measured below the gap by 3% on average, while Abbe numbers were about a quarter too high, and absorption near the edge was often only half the measured."}, "notes": ["Local fields, which are strong in a molecule or a molecular ion, would lower the index most along its bonds, and can halve the birefringence.", "The onsets share the error of HSE06's gap. In our tests on 150 semiconductors to which it gave 1 to 4 eV, HSE06 missed the measured gap by 0.3 eV on average, and was up to about 1 eV too narrow in ionic ones.", "The remaining notes are on the crystal's structure and ground state.", "The gap in r²SCAN+rVV10 is typically 20 to 30% too narrow, by our tests."], "values": {"refractive_index_at_long_wavelengths": 2.51, "electronic_permittivity": 6.31, "refractive_index_at_589_nm": 3.0, "refractive_index_at_589_nm_by_polarisation": {"nearly perpendicular to the ab plane": 2.48, "at 4° from a": 2.61, "along b": 3.75}, "birefringence_at_long_wavelengths": 0.504, "birefringence_at_589_nm": 1.27, "abbe_number": null, "onset_of_direct_absorption_at_1_per_μm_eV": 2.23, "onset_above_band_gap_eV": 0.12, "onset_of_direct_absorption_at_10_per_μm_eV": 2.28, "direct_absorption_at_589_nm_per_μm": 0, "efficiency_of_an_ideal_solar_cell_0.5_μm_thick_by_direct_absorption_percent": 17.0}, "structure": {"cell": {"a": 8.208, "b": 6.921, "c": 12.024, "beta": 127.72}, "sites": [["Ba", "4e", 0.2249, 0.2126, 0.1441], ["B", "4e", 0.3131, 0.7169, 0.491], ["Se", "4e", 0.1463, 0.5212, 0.3539], ["Se", "4e", 0.2637, 0.7, 0.123], ["Se", "4e", 0.4386, 0.1655, 0.4836]], "relaxed_in": "r²SCAN+rVV10", "starting_structure": "a calculated one from the Alexandria database"}, "ground_state": {"method": "r²SCAN+rVV10", "program": "dft", "energy_above_hull_meV_per_atom": 59, "magnetic_order": "none"}, "notes_on_the_results": {"notes": ["Every transition is moved up by 0.57 eV, which makes the least direct gap 2.19 eV, as in HSE06. The band gap in HSE06 is 2.11 eV, and without phonons nothing is absorbed between the two.", "The transition across r²SCAN+rVV10's least direct gap, at Γ, is weak: its Kane energy 2|p|²/m is 0.08 eV, as a mean over polarisations. The first transition at that point whose mean Kane energy is 1 eV or more lies 0.34 eV higher. But absorption is strong just above that gap, so the transition across the least direct gap doesn't describe the edge.", "Some polarisation reaches 1 per μm at 2.22 eV, and at 2.53 eV all of them do, a spread of 0.31 eV. The first polarisation lies along b and the last perpendicular to the ab plane, 90° apart.", "Up to 9 eV, the mean ε₂, smoothed by 0.1 eV, has peaks of 4.4 at 2.5 eV, 4.6 at 4.2 eV and 7.3 at 6.0 eV.", "The mean index doesn't rise from 656 nm to 486, where it is 2.81 and 2.70, so it has no Abbe number.", "Sunlight (AM1.5G) offers 12.4 mA/cm² above the band gap of 2.11 eV, of which a film 500 nm thick on a mirror, with no reflection at its front, absorbs 10.2 by direct transitions. With only the radiative loss of a perfect absorber with that gap, a film's efficiency would be 17.0%."]}, "run_times": {"this_property": ["HSE06 single point with band energies (20 atoms, 24 k-points, bands at 5 k-points): 33 s on 32 vCPUs (AMD EPYC).", "r²SCAN+rVV10 single point with independent-particle optics (20 atoms, 36 k-points, 18-point k-mesh for the optics, 239 bands, k·p interpolation between the k-points): 37 s on 16 vCPUs (AMD EPYC).", "r²SCAN+rVV10 single point with independent-particle optics (20 atoms, 36 k-points, 1 k-point for the optics, 56 empty bands): 26 s on 16 vCPUs (AMD EPYC).", "Together these used 34 vCPU-minutes."]}}